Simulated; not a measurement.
{"material": "amorphous Ta₆₉La₃₁ oxide", "family": "amorphous high-κ oxides", "design": {"base": "Ta", "second": "La", "second_percent": 31, "third": null, "third_percent": 0, "fourth": null, "fourth_percent": 0, "nitrogen": 0}, "nominal_atomic_percent": {"La": 9.72, "O": 68.65, "Ta": 21.63}, "method": "One cell of this glass, which learned potentials quenched from the melt and DFT then relaxed. One cell's values scatter about the glass's. Springs kept the hot anions from pairing. So fast a quench leaves more disorder than a real glass has, and the composition may really crystallise or unmix. VASP then calculated the cells in r²SCAN+rVV10 at one k-point, without spin. A cell counts as relaxed if no force is over 0.15 eV/Å. A learned potential proposes how the ions follow a strain or a field, and directions in which it slides are pinned. That can leave one cell's modulus a fifth too high. The moduli are Voigt's averages, an upper bound. Neighbours are counted within 1.32 times the cation's usual distance to its three nearest anions, and their means are over the cations. The mean bond length averages each kind of bond's median. The formation energy is from the elements' crystals and molecules, whose runs had their own cutoff and k-meshes, with no correction. The electrons' responses are plain r²SCAN's. The spectrum is of independent electrons on a finer mesh, with the empty bands raised by HSE06's shift. Tauc's line is fitted where α is 30,000 to 200,000 per cm, and no gap is given where it ends well below the cells' lowest transitions. The index is at 633 nm, from ε∞ in a finite field, with that spectrum's dispersion.", "check_against_measurements": {"summary": "Against measurements on dense films and bulk glasses of oxides and oxynitrides, this method's mean error, and its root-mean-square error in a change, were: density 1% low and 5% (45 cases); Young's modulus 18% low and 21% (29 cases); index 1% high and 3% (34 cases); dielectric constant κ 3% low and 37% (76 cases); Tauc gap 13% low and 23% (31 cases, and 1 with no value). Over amorphous materials of all sorts, they were 1% high and 2% for 50 bond lengths, and 1% high and 13% for 53 coordination numbers. No formation energy or thermal conductivity was compared.", "properties": {"density": {"bar": "met", "least_change_taken_as_resolved": "12%"}, "Young's modulus": {"bar": "missed, with an error in a change of 21% (23% among films), against a bar of 11% and 64% for predicting no change", "least_change_taken_as_resolved": "26%"}, "refractive index": {"bar": "missed, with an error in a change of 4.1% among films, against a bar of 3.5% and 19% for predicting no change", "least_change_taken_as_resolved": "7%"}, "dielectric constant κ": {"bar": "missed, with an error in a change of 37% (45% among films), against a bar of 15% and 90% for predicting no change", "least_change_taken_as_resolved": "57%"}, "Tauc gap": {"bar": "missed, with an error in a change of 23%, against a bar of 9% and 39% for predicting no change", "least_change_taken_as_resolved": "26%"}, "mean bond length": {"bar": "missed, with an error in a change of 2.7% among films, against a bar of 2% and 22% for predicting no change", "least_change_taken_as_resolved": "4%"}, "mean coordination number": {"bar": "missed, with an error in a change of 13% (15% among films), against a bar of 10% and 69% for predicting no change", "least_change_taken_as_resolved": "17%"}}}, "known_limit": "In the comparison with measurements, five of nine films with much La or Zr had a calculated κ of 1.6 to 1.8 times the measured one, though two of LaLuO₃ had a third too little. So a rise in κ that comes from adding either may not be real.", "atoms_in_the_cell": {"La": 10, "O": 70, "Ta": 22}, "density_g_per_cm3": 7.324, "youngs_modulus_gpa": 86.384, "mean_coordination": 6.188, "mean_bond_length_angstrom": 2.163, "formation_energy_ev_per_atom": -3.286, "bulk_modulus_gpa": 78.851, "shear_modulus_gpa": 32.786, "failures": [], "structure_from_the_learned_potential": {"cubic_cell_side_angstrom": 11.402, "positions_angstrom": {"La": [[4.356, 9.746, 11.312], [5.005, 3.082, 3.131], [8.023, 3.277, 0.839], [4.041, 4.149, 10.961], [2.414, 7.439, 2.354], [9.625, 7.671, 1.382], [10.505, 0.023, 2.784], [10.382, 8.061, 8.279], [2.467, 1.269, 8.141], [6.695, 6.418, 8.935]], "O": [[0.276, 6.575, 2.028], [7.185, 1.668, 5.34], [6.117, 6.372, 3.292], [5.088, 11.252, 9.375], [1.251, 1.209, 3.501], [5.76, 11.012, 4.877], [9.666, 2.067, 7.386], [2.507, 11.187, 10.31], [5.752, 8.697, 9.348], [10.062, 8.877, 3.646], [0.215, 4.517, 5.155], [1.812, 6.764, 4.559], [4.508, 8.555, 3.849], [2.402, 5.339, 1.106], [6.116, 2.521, 10.691], [9.613, 3.211, 10.17], [2.043, 8.908, 0.367], [2.737, 10.051, 4.84], [6.908, 11.159, 11.211], [5.606, 10.365, 2.169], [3.895, 0.996, 3.578], [8.663, 3.968, 5.61], [2.405, 5.019, 6.87], [8.844, 9.402, 9.719], [6.815, 10.924, 7.158], [1.06, 8.097, 6.707], [0.904, 0.355, 1.06], [3.133, 10.535, 2.054], [5.847, 4.339, 5.046], [9.269, 0.076, 5.709], [10.801, 0.258, 10.101], [2.971, 3.303, 9.042], [8.992, 0.913, 1.158], [5.344, 6.111, 10.755], [0.579, 9.245, 9.37], [5.191, 4.896, 7.835], [8.771, 9.028, 6.334], [2.701, 5.801, 9.703], [4.505, 7.775, 1.277], [10.304, 7.039, 10.576], [8.836, 6.32, 3.56], [3.318, 2.324, 1.245], [0.527, 2.616, 8.782], [6.468, 1.638, 1.929], [4.218, 11.38, 6.942], [4.378, 2.589, 6.216], [9.007, 6.04, 8.527], [8.115, 11.184, 3.552], [7.583, 3.822, 3.031], [6.255, 1.912, 7.995], [10.658, 9.88, 0.506], [8.369, 9.82, 1.204], [8.447, 0.849, 9.604], [7.892, 5.117, 10.614], [4.451, 6.401, 5.617], [7.391, 6.614, 5.663], [7.339, 8.809, 4.308], [1.48, 2.195, 6.091], [5.762, 8.604, 6.516], [0.418, 4.65, 10.538], [7.428, 7.254, 0.844], [3.44, 9.165, 7.934], [1.162, 10.923, 7.17], [2.908, 3.78, 4.295], [10.423, 6.889, 5.847], [10.356, 2.088, 4.283], [0.594, 3.558, 2.42], [5.59, 4.537, 1.386], [9.918, 4.951, 0.835], [0.294, 5.817, 7.971]], "Ta": [[1.58, 4.696, 8.9], [0.996, 10.177, 10.876], [9.123, 7.769, 4.808], [7.734, 10.428, 5.44], [7.226, 11.335, 1.873], [4.306, 10.524, 3.7], [4.266, 4.625, 6.317], [1.213, 2.996, 4.497], [0.845, 6.097, 5.951], [5.846, 6.465, 1.173], [10.299, 1.849, 9.157], [2.394, 0.928, 2.034], [0.52, 4.911, 1.189], [2.16, 9.562, 6.59], [9.706, 5.313, 10.154], [6.537, 1.061, 9.715], [9.094, 2.069, 5.611], [9.069, 10.689, 10.954], [7.603, 4.987, 4.449], [5.268, 9.754, 7.911], [5.615, 1.197, 6.389], [5.763, 7.519, 4.811]]}}, "structure_relaxed_by_dft": {"cubic_cell_side_angstrom": 11.374, "positions_angstrom": {"La": [[4.345, 9.735, 11.29], [4.994, 3.078, 3.095], [8.013, 3.276, 0.811], [4.038, 4.138, 10.917], [2.433, 7.424, 2.349], [9.621, 7.65, 1.374], [10.464, 0.004, 2.811], [10.355, 8.075, 8.25], [2.472, 1.252, 8.126], [6.671, 6.418, 8.877]], "O": [[0.299, 6.572, 2.013], [7.208, 1.616, 5.326], [6.12, 6.341, 3.271], [5.053, 11.256, 9.338], [1.244, 1.194, 3.536], [5.746, 10.985, 4.861], [9.682, 2.077, 7.375], [2.504, 11.203, 10.326], [5.75, 8.695, 9.37], [10.041, 8.883, 3.639], [0.182, 4.519, 5.126], [1.761, 6.778, 4.544], [4.509, 8.528, 3.805], [2.425, 5.316, 1.122], [6.085, 2.536, 10.638], [9.613, 3.205, 10.151], [2.042, 8.887, 0.386], [2.761, 9.996, 4.871], [6.88, 11.14, 11.17], [5.572, 10.345, 2.157], [3.878, 1.004, 3.565], [8.628, 3.966, 5.623], [2.375, 5.047, 6.871], [8.815, 9.374, 9.675], [6.787, 10.867, 7.131], [1.08, 8.032, 6.759], [0.88, 0.347, 1.08], [3.078, 10.512, 2.081], [5.831, 4.297, 5.022], [9.311, 0.083, 5.663], [10.781, 0.236, 10.105], [2.994, 3.297, 8.99], [8.973, 0.895, 1.139], [5.343, 6.083, 10.713], [0.602, 9.246, 9.35], [5.164, 4.907, 7.772], [8.755, 9.022, 6.333], [2.675, 5.8, 9.687], [4.526, 7.763, 1.263], [10.307, 7.026, 10.539], [8.822, 6.311, 3.55], [3.322, 2.334, 1.233], [0.552, 2.613, 8.814], [6.448, 1.637, 1.899], [4.212, 11.333, 6.923], [4.335, 2.566, 6.227], [8.965, 6.094, 8.497], [8.085, 11.157, 3.53], [7.594, 3.793, 3.016], [6.282, 1.9, 7.937], [10.627, 9.837, 0.522], [8.324, 9.773, 1.185], [8.439, 0.848, 9.581], [7.888, 5.074, 10.538], [4.392, 6.349, 5.51], [7.365, 6.598, 5.649], [7.307, 8.806, 4.323], [1.433, 2.208, 6.115], [5.673, 8.505, 6.54], [0.437, 4.631, 10.535], [7.45, 7.197, 0.805], [3.401, 9.179, 8.01], [1.126, 10.898, 7.146], [2.9, 3.786, 4.34], [10.39, 6.897, 5.848], [10.339, 2.126, 4.246], [0.643, 3.528, 2.417], [5.606, 4.514, 1.36], [9.903, 4.965, 0.813], [0.219, 5.742, 7.98]], "Ta": [[1.572, 4.672, 8.87], [0.992, 10.168, 10.873], [9.093, 7.765, 4.8], [7.738, 10.44, 5.419], [7.201, 11.301, 1.847], [4.275, 10.491, 3.688], [4.22, 4.592, 6.263], [1.187, 2.993, 4.503], [0.829, 6.089, 5.95], [5.859, 6.442, 1.159], [10.289, 1.828, 9.149], [2.37, 0.955, 2.045], [0.537, 4.896, 1.188], [2.151, 9.527, 6.62], [9.712, 5.305, 10.09], [6.519, 1.068, 9.671], [9.099, 2.08, 5.603], [9.045, 10.661, 10.92], [7.585, 4.97, 4.429], [5.244, 9.722, 7.911], [5.594, 1.183, 6.346], [5.734, 7.494, 4.805]]}}, "run_times": ["melt and quench on the learned potential PET-MAD-S 1.6 (with VASP's single points, to correct its pressure), 6 runs (102 atoms): 4,970 to 8,666 s each on 4 vCPUs (AMD EPYC, Intel Xeon).", "r²SCAN+rVV10 relaxation in VASP, 6 runs (102 atoms): 868 to 3,652 s each on 16 vCPUs (AMD EPYC, Intel Xeon).", "r²SCAN response to a field in VASP, 4 runs (102 atoms): 2,252 to 4,340 s each on 16 vCPUs (AMD EPYC, Intel Xeon).", "r²SCAN+rVV10 force constants in VASP, 4 runs (102 atoms): 817 to 1,927 s each on 16 vCPUs (AMD EPYC).", "r²SCAN+rVV10 elastic constants in VASP, with no result: 1,666 s on 16 vCPUs (AMD EPYC).", "HSE06 levels in VASP, 4 runs (102 atoms): 387 to 730 s each on 16 vCPUs (AMD EPYC).", "r²SCAN optical spectrum in VASP, 4 runs (102 atoms): 816 to 1,648 s each on 16 vCPUs (AMD EPYC, Intel Xeon).", "r²SCAN+rVV10 elastic constants in VASP, 5 runs (102 atoms): 1,815 to 3,000 s each on 16 vCPUs (AMD EPYC)."]}